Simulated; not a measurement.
{"formula": "La3Ru2Cu4", "space_group": "C2/m", "property": "orbital make-up of the electronic states", "method": {"name": "r²SCAN, with Löwdin's projections of the states", "program": "our DFT code", "known_error": "In our tests on 61 crystals, our DFT code and VASP agreed within 0.05 eV on a centre and 1 point on a share nine times in ten, but another choice of orbitals often changes a share by 10 to 60% of itself, and typically moves a centre by 0.1 eV, or by 0.3 for an early metal's d and 0.7 for a metal's p."}, "notes": ["Our DFT code projects the states on free atoms' orbitals, made orthogonal by Löwdin's method, and our own script averages over energy, so counts and shares are approximate.", "A shell's centre is the mean energy of the middle 80% of its filled states, over all its element's atoms, and its marks are the means around their 10% and 90% points. Its count includes its share of the bonds, so a formally empty shell has one too.", "Energies are from the Fermi level, and states are counted down to −12 eV, or −17 for La 5d. A shell may have gaps between its marks, so its centre is a mean and needn't be a level. Weight in a distant band can pull a mark far out, and the centre too.", "Densities of states are of both spins, and are converged to about 5%, except beside narrow peaks and in dips. Those at the Fermi level are averaged over about 0.1 eV, so beside a steep edge they take in its tail.", "The rest of the states lies in shells that aren't named, such as most elements' outer s, or in no orbital, as between the atoms. Most metals' empty p shells aren't projected on, so their neighbours' counts and shares take in part of that weight.", "The d shell of La is wide enough to take in part of the neighbours' states, so its weight in the filled states and at the Fermi level can be too high.", "The f shell of La is empty in the free atom, so its count is mixed in from other states, and its weight in the filled states and at the Fermi level depends much on the projection."], "values": {"filled_shells": {"La 5d": {"electrons_per_atom": 2.2, "centre_eV": -2.32, "lower_mark_eV": -4.4, "upper_mark_eV": -0.6}, "La 4f": {"electrons_per_atom": 0.2, "centre_eV": -1.67, "lower_mark_eV": -3.6, "upper_mark_eV": -0.4}, "Ru 4d": {"electrons_per_atom": 7.6, "centre_eV": -1.66, "lower_mark_eV": -3.7, "upper_mark_eV": -0.6}, "Cu 3d": {"electrons_per_atom": 9.7, "centre_eV": -3.21, "lower_mark_eV": -3.8, "upper_mark_eV": -2.0}}, "states_at_the_fermi_level_per_eV_per_atom": 0.56, "mean_states_per_eV_per_atom_in_ranges_from_the_fermi_level": {"−1.5 to 0 eV": 1.09, "−0.3 to 0 eV": 0.59, "0 to 0.3 eV": 0.61, "0 to 1.5 eV": 0.74}, "shares_at_the_fermi_level_percent": {"Ru 4d": 32, "La 5d": 30, "Cu 3d": 13, "La 4f": 3, "the rest": 21}, "states_at_the_fermi_level_per_eV_per_atom_of_its_element": {"La 5d": 0.51, "La 4f": 0.052, "Ru 4d": 0.81, "Cu 3d": 0.17}}, "structure": {"cell": {"a": 10.988, "b": 4.222, "c": 8.301, "beta": 103.99}, "sites": [["La", "2a", 0, 0, 0], ["La", "4i", 0.3249, 0, 0.3468], ["Ru", "4i", 0.3906, 0, 0.7265], ["Cu", "4i", 0.0461, 0, 0.3824], ["Cu", "4i", 0.2762, 0, 0.9463]], "relaxed_in": "r²SCAN", "starting_structure": "a calculated one from the Alexandria database"}, "ground_state": {"method": "r²SCAN", "program": "our DFT code", "energy_above_hull_meV_per_atom": 72, "magnetic_order": "none"}, "notes_on_the_results": {"notes": ["Within 1.5 eV of the Fermi level the density of states, per eV and atom and averaged over about 0.1 eV, is highest (1.85) at −1.35 eV. It stays above half of that from −2.08 to −0.78 eV, which reaches beyond those 1.5 eV. Within 1.5 eV of the Fermi level it is lowest (0.45) at −0.60 eV."]}, "run_times": {"this_property": ["Our DFT code, r²SCAN single point with density of states (9 atoms, 405 k-points, 2,312-point k-mesh for the density of states): 60 s on 16 vCPUs (AMD EPYC)."]}}